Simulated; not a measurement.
{"reaction": "GaMe2(OiPr) + H2O → GaMe(OH)(OiPr) + CH4", "what": "Exchange of Me in isopropoxodimethylgallium with H2O, in the gas", "ligands": {"Me": "methyl", "OiPr": "isopropoxo", "OH": "hydroxo"}, "about": "Each species is calculated as one uncharged molecule in vacuum, in its lowest form found, whatever its form in a real solid, liquid or vapour. Molecules are chosen to fill series, and some have never been made.", "series": ["Exchange of Me in MMe2(OiPr) with H2O, in the gas", "Exchange of Me in GaMe2Z with H2O, in the gas", "Exchange of Me in GaMe2(OiPr) with a co-reactant, in the gas"], "method": {"program": "The DFT code, in Gaussian basis sets, with all electrons and scalar relativity (X2C).", "structures": "Shapes, conformers and spins were searched with the learned potential OrbMol-v2. The lowest few of each spin were then relaxed in PBE0-D3(BJ), which also gave the harmonic vibrations. That used x2c-TZVPPall on C and H, and the energies' basis on other atoms.", "energies": "Single points on those structures, each with a search for lower electronic states, in x2c-TZVPPall (quadruple zeta from K on) with added diffuse functions, and with no counterpoise correction. Open shells are unrestricted, and so is a singlet where that lowers it. Each species has the spin that is lowest in ωB97M-V, which is the main method. ωB97M(2) is a double hybrid.", "CCSD(T)": "On restricted Hartree–Fock orbitals, in x2c-TZVPPall, plus MP2's change on going to x2c-QZVPPall with added diffuse functions. Hf to Hg instead have cc-pwCVTZ-PP and cc-pwCVQZ-PP, with core potentials. The valence is correlated, with any shells just under it, and the rest is frozen. It isn't extrapolated to a complete basis.", "thermal_terms": "An ideal gas at 1 bar, of rigid rotors with PBE0-D3(BJ)'s unscaled harmonic vibrations. The entropy of modes under about 100 cm⁻¹ is damped by Grimme's formula. Only one conformer counts, so entropies and free energies of floppy molecules are rough. All the methods share these terms, and the spin–orbit shift.", "charges_and_bond_orders": "Intrinsic charges and spin populations come from the DFT code's own form of intrinsic atomic orbitals, and bond orders are Wiberg–Mayer indices in similar orbitals.", "spin_orbit_coupling": "Only degenerate radicals' first-order lowering is counted, from their PBE0 orbitals, or for a free atom from the DFT code's built-in PBE atom."}, "check_against_measurements": "This reaction counts as unchecked, as the check had too few cases like it. On 30 measured exchange enthalpies (nearly all the mean, per ligand, of replacing all of a centre's halides, methyls or hydrides with HF or water), ωB97M-V is off by a mean of 5 kJ/mol (11%), and passes the marks that were set beforehand.", "check_of_the_search": "Of 139 random reactions that were searched again, with 2.5 times the effort and other random starts, 0 of 263 species and 2 of 32 saddles came out over 4 kJ/mol lower. The largest fall in a barrier was 41 kJ/mol (13%). The reaction enthalpies moved by a mean of 0.1 kJ/mol (0.04%). That leaves out 1 whose repeat hadn't ended.", "products_less_reactants": {"enthalpy_at_298_K_kJ_per_mol": {"ωB97M-V": -69.2, "PBE0-D3(BJ)": -66.6, "r²SCAN-D4": -75.8, "ωB97M(2)": -73.1, "CCSD(T)": -71.0}, "agreement": "The 5 values agree on its sign. They span 9 kJ/mol, or 13% of ωB97M-V's.", "its_parts_kJ_per_mol": {"ωB97M-V electronic energy": -70.9, "spin–orbit shift": 0.0, "PBE0-D3(BJ) zero-point energy": 3.8, "heating to 298 K": -2.0}, "PBE0-D3(BJ)_entropy_at_298_K_J_per_mol_K": -18, "ωB97M-V_Gibbs_energy_at_1_bar_kJ_per_mol": {"298 K": -64, "500 K": -61, "700 K": -58}, "D3(BJ)_dispersion's_part_of_PBE0's_value_kJ_per_mol": 2.2}, "barrier": {"path": "One step, in the reactant's spin, in which one molecule of the co-reactant binds to the centre, and passes a hydrogen to the leaving ligand's donor atom. No other mechanism was searched, and one may be faster. Any complex of the two reactants isn't calculated here. Where a Lewis acid meets a base such as NH3 or H2O, the barrier from their complex can be higher by 100 kJ/mol or more.", "search": "It's the lowest found in 32 tries with the learned potential OrbMol-v2, refined in PBE0-D3(BJ). Only the potential's own saddle, which lies close by, was followed downhill to both sides.", "check_against_measurements": "This kind of step is unchecked, as the check had no such case. A check on 9 measured activation energies (of β-hydride elimination from alkyls of B, Al and Ga, and of the decay of SiH4, Si2H6 and GeH4) missed its marks, as only 5 gave a saddle in PBE0. With ωB97M-V added for such saddles, 9 of the same cases give one, and ωB97M-V is off by a mean of 10 kJ/mol (6.3%), and most on Si2H6, whose saddle lies under its products. Its changes between like molecules are 83% off, and too few are clear for a verdict.", "from_the_separate_reactants_to_the_saddle_without_tunnelling": {"enthalpy_at_298_K_kJ_per_mol": {"ωB97M-V": 63.6, "PBE0-D3(BJ)": 54.5, "r²SCAN-D4": 43.3, "ωB97M(2)": 66.0, "CCSD(T)": 67.1}, "agreement": "The 5 values agree on its sign. They span 24 kJ/mol, or 37% of ωB97M-V's.", "its_parts_kJ_per_mol": {"ωB97M-V electronic energy": 71.4, "spin–orbit shift": 0.0, "PBE0-D3(BJ) zero-point energy": -2.6, "heating to 298 K": -5.3}, "PBE0-D3(BJ)_entropy_at_298_K_J_per_mol_K": -157, "ωB97M-V_Gibbs_energy_at_1_bar_kJ_per_mol": {"298 K": 110, "500 K": 143, "700 K": 174}, "D3(BJ)_dispersion's_part_of_PBE0's_value_kJ_per_mol": -7.6}, "saddle_in_PBE0-D3(BJ)": {"imaginary_wavenumber_cm⁻¹": 1364, "breaking": [{"bond": "O–H", "length_Å": 1.243, "order": 0.38}, {"bond": "Ga–C", "length_Å": 2.198, "order": 0.4}], "forming": [{"bond": "C–H", "length_Å": 1.42, "order": 0.39}, {"bond": "Ga–O", "length_Å": 1.961, "order": 0.47}], "moving_hydrogen's_intrinsic_charge_e": 0.33, "centre's_intrinsic_charge_e": 1.11, "atoms_Å": "Ga 0.000 0.000 0.000; C -0.933 -1.455 0.879; H -1.900 -1.619 0.404; H -1.097 -1.227 1.933; H -0.350 -2.375 0.814; C -1.070 1.918 0.095; H -0.552 2.074 1.049; H -0.935 2.867 -0.433; H -2.131 1.776 0.298; C 4.010 0.001 0.742; C 2.557 -0.178 1.135; C 2.252 0.494 2.463; O 1.757 0.355 0.105; H 4.206 -0.488 -0.213; H 4.237 1.064 0.634; H 4.677 -0.424 1.495; H 2.364 -1.257 1.246; H 2.881 0.099 3.264; H 2.424 1.570 2.383; H 1.209 0.336 2.752; O -0.372 0.358 -1.891; H -0.732 1.263 -1.118; H 0.432 0.597 -2.361"}}, "rates": {"method": "Transition-state theory for this one path, with no tunnelling or recrossing, for a free precursor molecule in 100 Pa of the co-reactant. It's capped where the step or its reverse would outrun the collisions of hard spheres 5 Å across. Where the two bind by over about 90 kJ/mol, most of the precursor can be held as their complex, and reacts more slowly than this. It's the forward rate alone, in the high-pressure limit, so a small molecule at a reactor's pressure can be far slower, and a surface far faster. The rates aren't checked against measurements, and an error of 10 kJ/mol changes one 8-fold at 300 °C. The methods share their entropies, whose error can be tenfold too, and isn't in the spread.", "200 °C": {"log10_of_the_rate_per_s": {"ωB97M-V": -5.3, "PBE0-D3(BJ)": -4.3, "r²SCAN-D4": -3.0, "ωB97M(2)": -5.5, "CCSD(T)": -5.7}, "spread_across_methods_in_powers_of_ten": 2.6, "in_ωB97M-V": {"set_by": "the saddle", "ΔH_kJ_per_mol": 64, "log10_of_the_prefactor_of_exp(−ΔH/RT)_per_s": 1.8}}, "300 °C": {"log10_of_the_rate_per_s": {"ωB97M-V": -4.0, "PBE0-D3(BJ)": -3.1, "r²SCAN-D4": -2.1, "ωB97M(2)": -4.2, "CCSD(T)": -4.3}, "spread_across_methods_in_powers_of_ten": 2.2, "in_ωB97M-V": {"set_by": "the saddle", "ΔH_kJ_per_mol": 64, "log10_of_the_prefactor_of_exp(−ΔH/RT)_per_s": 1.9}}, "400 °C": {"log10_of_the_rate_per_s": {"ωB97M-V": -3.0, "PBE0-D3(BJ)": -2.3, "r²SCAN-D4": -1.5, "ωB97M(2)": -3.2, "CCSD(T)": -3.3}, "spread_across_methods_in_powers_of_ten": 1.8, "in_ωB97M-V": {"set_by": "the saddle", "ΔH_kJ_per_mol": 65, "log10_of_the_prefactor_of_exp(−ΔH/RT)_per_s": 2.0}}}, "species": [{"species": "GaMe2(OiPr)", "name": "isopropoxodimethylgallium", "formula": "C5H13GaO", "spin": "singlet", "starts_relaxed": {"by the learned potential": 32, "by DFT, until clearly higher": 2}, "in_PBE0-D3(BJ)": {"bonds_to_the_centre": [{"ligand": "Me", "count": 2, "distances_Å": {"Ga–C": 1.953}, "bond_order": 0.87, "relaxed_force_constant_N_per_m": 234, "ligand's_intrinsic_charge_e": -0.3}, {"ligand": "OiPr", "count": 1, "distances_Å": {"Ga–O": 1.792}, "bond_order": 0.85, "relaxed_force_constant_N_per_m": 340, "ligand's_intrinsic_charge_e": -0.44}], "angles_degrees": {"C–Ga–C": [130], "C–Ga–O": [112, 118]}, "centre's_charge_e": {"intrinsic": 1.03, "Bader": 1.47}, "dipole_moment_D": 1.54, "highest_filled_level_eV": -7.43, "orbital_gap_eV": 7.0, "zero_point_energy_kJ_per_mol": 444.9, "entropy_at_298_K_J_per_mol_K": 447, "strongest_harmonic_infrared_bands_[cm⁻¹,km/mol]": [[657, 54], [778, 82], [1022, 101], [1166, 114], [3129, 92]], "atoms_Å": "Ga 0.000 0.000 0.000; C -0.622 -1.696 0.742; H -1.449 -2.101 0.159; H -0.984 -1.539 1.762; H 0.180 -2.434 0.781; C -0.998 1.466 -0.796; H -1.690 1.895 -0.069; H -0.316 2.246 -1.135; H -1.590 1.118 -1.644; C 4.060 -0.262 -0.044; C 2.712 -0.562 0.582; C 2.753 -0.419 2.093; O 1.763 0.319 0.026; H 4.007 -0.366 -1.129; H 4.356 0.764 0.185; H 4.830 -0.940 0.333; H 2.449 -1.605 0.344; H 3.500 -1.082 2.535; H 2.998 0.610 2.362; H 1.782 -0.666 2.531"}}, {"species": "H2O", "name": "water", "formula": "H2O", "smiles": "O", "spin": "singlet"}, {"species": "GaMe(OH)(OiPr)", "name": "hydroxo(isopropoxo)(methyl)gallium", "formula": "C4H11GaO2", "spin": "singlet", "starts_relaxed": {"by the learned potential": 32, "by DFT, until clearly higher": 3}, "in_PBE0-D3(BJ)": {"bonds_to_the_centre": [{"ligand": "Me", "count": 1, "distances_Å": {"Ga–C": 1.934}, "bond_order": 0.89, "relaxed_force_constant_N_per_m": 251, "ligand's_intrinsic_charge_e": -0.27}, {"ligand": "OH", "count": 1, "distances_Å": {"Ga–O": 1.775}, "bond_order": 0.88, "relaxed_force_constant_N_per_m": 377, "ligand's_intrinsic_charge_e": -0.44}, {"ligand": "OiPr", "count": 1, "distances_Å": {"Ga–O": 1.783}, "bond_order": 0.81, "relaxed_force_constant_N_per_m": 353, "ligand's_intrinsic_charge_e": -0.44}], "angles_degrees": {"C–Ga–O": [122, 126], "O–Ga–O": [111]}, "centre's_charge_e": {"intrinsic": 1.15, "Bader": 1.65}, "dipole_moment_D": 2.08, "highest_filled_level_eV": -7.68, "orbital_gap_eV": 7.08, "zero_point_energy_kJ_per_mol": 387.9, "entropy_at_298_K_J_per_mol_K": 432, "strongest_harmonic_infrared_bands_[cm⁻¹,km/mol]": [[397, 85], [704, 122], [857, 176], [1019, 93], [1162, 107]], "atoms_Å": "Ga 0.000 0.000 0.000; C 1.010 0.714 1.486; H 0.386 0.755 2.378; H 1.385 1.712 1.259; H 1.860 0.063 1.694; O -1.111 -1.373 0.178; H -1.530 -1.614 -0.650; C 2.319 1.130 -2.197; C 0.891 1.635 -2.096; C 0.387 2.160 -3.425; O 0.023 0.600 -1.679; H 2.370 0.299 -2.905; H 2.995 1.918 -2.536; H 2.678 0.775 -1.227; H 0.868 2.462 -1.369; H -0.640 2.515 -3.329; H 0.405 1.363 -4.170; H 1.009 2.984 -3.781"}}, {"species": "CH4", "name": "methane", "formula": "CH4", "smiles": "C", "spin": "singlet"}], "run_times": ["search over shapes, conformers and spins, with the learned potential OrbMol-v2, 4 runs (3 to 20 atoms): 13 to 175 s each on 4 vCPUs (AMD EPYC).", "PBE0-D3(BJ) relaxations and vibrations, in the DFT code, 2 runs (18 to 20 atoms): 191 to 237 s each on 8 vCPUs (AMD EPYC).", "single points in four functionals, with PBE0's charges and bond orders, in the DFT code, 3 runs (18 to 23 atoms): 96 to 133 s each on 8 vCPUs (AMD EPYC).", "PBE0-D3(BJ) relaxations and vibrations, in the DFT code, 2 runs (3 to 5 atoms): 7 s each on 4 vCPUs (AMD EPYC).", "single points in four functionals, with PBE0's charges and bond orders, in the DFT code, 2 runs (3 to 5 atoms): 13 to 14 s each on 4 vCPUs (AMD EPYC).", "CCSD(T) in a triple-zeta basis, and MP2 in a quadruple-zeta one, in the DFT code, 2 runs (18 to 20 atoms): 269 to 318 s each on 16 vCPUs (AMD EPYC).", "CCSD(T) in a triple-zeta basis, and MP2 in a quadruple-zeta one, in the DFT code, 2 runs (3 to 5 atoms): 3 to 5 s each on 4 vCPUs (AMD EPYC).", "search for the saddle point, with the learned potential OrbMol-v2 (23 atoms): 301 s on 4 vCPUs (Intel Xeon).", "PBE0-D3(BJ) saddle search and vibrations, in the DFT code (23 atoms): 153 s on 8 vCPUs (AMD EPYC).", "CCSD(T) in a triple-zeta basis, and MP2 in a quadruple-zeta one, in the DFT code (23 atoms): 427 s on 32 vCPUs (AMD EPYC)."]}